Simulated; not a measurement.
{"formula": "CrMn2Ru", "space_group": "P4/mmm", "property": "magnetic ground state among collinear orders", "method": {"name": "r²SCAN", "program": "dft", "known_error": "On metals of V to Ni other than oxides and halides in our tests, it told rightly whether a magnet has a net moment or is an antiferromagnet in 82 of 96, made strong magnets' net moments 14% too large on average, and gave moments to 13 of 22 that have no magnetic order. Its competing phases and elements may have used any of our builds. Put on one zero, their energies agreed within 0.13 meV per atom in nine of ten, but about one magnetic run in fifty ended in another state."}, "notes": ["The moments are spins alone, and a site's is that within a sphere whose radius is about 0.4 of its atom's shortest bond.", "The polarisation is averaged over about 0.1 eV.", "Moments that are too large can reverse the polarisation's sign, as they do in iron.", "In our tests r²SCAN made most magnetic metals' net moments too large, a few by over half. A weak moment can be several times too large, and even a large one may not be real.", "r²SCAN's large moments on Mn made several metals' volumes over 5% too large in our tests."], "caution": "Some of these results are doubtful; see the notes after them.", "structure": {"cell": {"a": 4.221, "c": 3.071}, "sites": [["Cr", "1a", 0, 0, 0], ["Mn", "2e", 0, 0.5, 0.5], ["Ru", "1c", 0.5, 0.5, 0]], "relaxed_in": "r²SCAN", "starting_structure": "a calculated one from the Alexandria database"}, "values": {"magnetic_order": "ferrimagnetic", "kind_of_order_is_decided_in_this_method": true, "net_moment_μB_per_formula_unit": 4.06, "magnetisation_T": 0.87, "site_moments_μB": {"Cr": -3.02, "Mn": 3.56, "Ru": 0.2}, "spin_polarisation_at_fermi_level_percent": 62, "list_of_orders": [{"order": "the ground state's order (spins opposed in all of the Cr–Mn pairs at 2.61 Å, none of the Mn–Mn pairs at 2.98 Å and none of the Cr–Cr pairs at 3.07 Å)", "energy_meV_per_magnetic_atom": 0}, {"order": "spins opposed in 3/4 of the Cr–Mn pairs at 2.61 Å, half of the Mn–Mn pairs at 2.98 Å and none of the Cr–Cr pairs at 3.07 Å", "energy_meV_per_magnetic_atom": 272}, {"order": "spins opposed in half of the Cr–Mn pairs at 2.61 Å, none of the Mn–Mn pairs at 2.98 Å and all of the Cr–Cr pairs at 3.07 Å", "energy_meV_per_magnetic_atom": 316}]}, "ground_state": {"method": "r²SCAN", "program": "dft", "energy_above_hull_meV_per_atom": 0}, "notes_on_the_results": {"notes": ["By their coarse meshes of k-points, the list's energies can be several meV off.", "Spins are opposed in all of the Cr–Mn pairs at 2.61 Å and in none of the Mn–Mn pairs at 2.98 Å.", "This is the lowest state found from nine collinear starts. The list's distances and energies, per Cr or Mn atom, are from rougher runs with fewer k-points, on the structure relaxed from parallel spins. Some spins of a parallel start turned over by themselves, so there is no relaxed parallel state to compare with. The list leaves out further states, from +324 up."]}}